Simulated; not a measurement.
{"property": "core-level binding energies and their shifts (XPS)", "surface": "hydroxylated monoclinic ZrO₂(-111), with 4.5 bridging OH per nm²", "species": "What this step leaves on the surface.", "step": "Hydrogen transfer between ligands, on hydroxylated monoclinic ZrO₂(-111), with 4.5 bridging OH per nm²: first ZrCp(NMe₂)₃ binds at O–H and loses NMe₂ as HNMe₂; and in this step one grafted NMe₂ takes a hydrogen from another and leaves as HNMe₂", "equation": "O–Zr(C₅H₅)(NMe₂)₂* → O–Zr(C₅H₅)(NMeCH₂)* + HNMe₂", "notation": "A star marks what is bound to the surface. The atoms before a grafted atom count the surface's hydrogens that its ligands have taken, and it may be bonded to more. Cp is cyclopentadienyl and NMe₂ is dimethylamido.", "molecules": ["ZrCp(NMe₂)₃, (cyclopentadienyl)tris(dimethylamido)zirconium", "HNMe₂, dimethylamine"], "structure_from": "r²SCAN+rVV10 in our DFT code relaxed it, after a search with a learned potential. In that functional the step's energy is +1.92 eV, where a negative one is downhill. That doesn't show that the step occurs, and the product may have lower forms.", "series": ["Core levels after a step on several surfaces: first ZrCp(NMe₂)₃ binds at X–H and loses NMe₂ as HNMe₂; and in this step one grafted NMe₂ takes a hydrogen from another and leaves as HNMe₂, changing the surface", "Core levels after a step on hydroxylated monoclinic ZrO₂(-111), with 4.5 bridging OH per nm²: first a precursor of Zr binds at O–H and loses NMe₂ as HNMe₂; and in this step one grafted NMe₂ takes a hydrogen from another and leaves as HNMe₂, changing the rest of the precursor"], "slab": "The slab was cut from the bulk crystal, with 3 trilayers, of which the lowest is held. Water was split on it, at places that were sought with the learned potential PET-MAD and ranked in r²SCAN+rVV10. Its back has the same ending, which is held too. Here its cell has 78 O, 37 Zr, 21 H, 7 C and N in all, on 1.33 nm², which makes 0.75 of the added species per nm². Every OH bridges two Zr, whereas half of those on the like face of HfO₂ are terminal, so the two differ in their sites as well as their cation.", "definition": "A binding energy is the energy that takes one electron out of that atom's core shell, with the other electrons relaxed and the nuclei held, as in the main line of an X-ray photoelectron spectrum (XPS). It counts from the clean face's vacuum level, with the substrate's own lines held where they are on the clean face, as spectra are aligned in practice. A measured spectrum counts from the sample's Fermi level, and so lies several eV lower, so it's the distances between the lines here, the substrate's included, that compare with one. A shift is this line less the other, so that a positive one is a higher binding energy. Its initial-state part is the change in the depth of the shell's Kohn–Sham level without a hole, and its final-state part is the rest, which is negative where the hole is better screened. Satellites, multiplets and vibrations are left out.", "method": "Plane-wave PAW DFT in VASP 6.6.1, in r²SCAN, HSE06 and PBEsol, all on that one structure, with a cutoff of 450 eV, real-space projectors, Gaussian smearing of 0.05 eV, the Γ point, and the Coulomb kernel cut off across the vacuum. The PAW files are O, Zr_sv, H, C and N_GW. Each energy is the difference of two self-consistent total energies, with and without the hole (ΔSCF). The hole is spherical and has no spin, and the rest of the core is frozen. The runs have no spin. The electron leaves the slab. Our own classical correction turns the thin slab, with a hole in every cell, into a thick solid with one hole. It treats the hole as a charge in a layered dielectric (after Komsa and Pasquarello, Phys. Rev. Lett. 110, 095505, 2013), whose permittivity is the slab's own answer to a field in r²SCAN. With a hole the bands' fillings are held, with few or no empty bands, so VASP's warnings of too few bands and of their order are expected. The energy is minimised until a step gains under 3 meV, or for at most 16 steps (twice, if those still gain over 30), in PBEsol from the ground state's orbitals, and then in each other functional from the last one's. That aims at the state which grows out of the ground state, though where the hole pulls an empty level down, electrons can drift into it. Charges are Bader's, from critic2, and count the hole's own. They're only a rough guide to a shift, since a hole makes its atom's basin swell, and the border between two atoms of one element moves easily. So a species' gain of Bader electrons overstates what the hole draws from the slab, most of all where its atom is bonded to the surface. A bond here is a distance within about 0.4 Å of the sum of two covalent radii.", "scale": "The calculation gives only differences, so each functional is made to match one measured line of each element, which no shift depends on: Zr 3d5/2 at 178.8 eV from the Fermi level in zirconium (as given by the X-Ray Data Booklet), with HSE06 made to match r²SCAN on ZrCl4 gas instead; N 1s at 405.52 eV in NH3 gas (as given by Jana and Herbert, 2023); C 1s at 290.84 eV in CH4 gas (as given by Wang and Chong, 2025); O 1s at 539.9 eV in H2O gas (as given by Ozaki et al., 2016). ", "known_errors": "Our lab check was on OH, water and small molecules on oxides, half of them on TiO₂. r²SCAN missed 14 measured shifts between two lines of one element in one sample by 0.30 eV on average, or 11% of their mean size (HSE06 by 0.31 eV and PBEsol by 0.29 eV), and by 1.1 at most, and had the right sign in 14 of the 14 of 0.2 eV or more. It missed 4 distances between lines of unlike elements by 0.34 eV on average, or 0.16% (HSE06 by 0.26 eV and PBEsol by 0.53 eV), and by 0.5 at most. That met our own marks. It had no case like this one, with such a species on this sort of substrate, so these values' errors may be larger. A transition metal's own line in a compound is less sure: r²SCAN missed 6 measured shifts of Ti, Cr, Fe and Co between gases by 0.45 eV on average, or 18% (HSE06 by 0.30 eV). The scale of Zr is set in a metallic crystal, and carries over to other materials less well. On such scales r²SCAN's binding energies of gases were off from measurements by -0.1 to +0.1 eV for Sn, -1.2 to -0.3 eV for Ti, -1.1 to -0.3 eV for Cr, +0.3 to +0.4 eV for Fe and +0.2 to +0.9 eV for Co (at most 0.3%), and no other element was tested. A distance between such a line and another element's has that error too, and shifts between like compounds should be surer. On the molecules by which we chose the PAW files, r²SCAN's shifts differed on average from those of all-electron PySCF, whose whole core relaxes, by 0.05 eV for Zr (2%; 4 molecules; 0.05 eV in the final-state part alone), 0.04 eV for N (1%; 8 molecules; 0.02 eV in the final-state part alone), 0.05 eV for C (1%; 10 molecules; 0.03 eV in the final-state part alone) and 0.03 eV for O (2%; 8 molecules; 0.05 eV in the final-state part alone). In tests on a few insulators and semiconductors, a line moved by 0.03 eV on average and 0.16 at most with the holes twice as far apart, at the same coverage (21 holes, in PBEsol); by 0.03 eV on average and 0.10 at most with a thicker slab (9 holes, in PBEsol); by 0.01 eV on average and 0.08 at most with a finer k-mesh (15 holes, in PBEsol); by 0.03 eV on average and 0.13 at most with a cutoff of 600 eV and exact projectors (9 holes, in r²SCAN). Between our thin slabs of one compound, the distance of the substrate's own lines from each other varies by up to about 0.4 eV (0.7 in SrTiO₃). No shift of a surface species from a free molecule was checked against measurements, and such a one also has the error of the face's vacuum level. The lines are for this coverage, and include the field of the species in the other cells. In three PBEsol tests outside metals, a quarter of the coverage moved a line by 0.14 to 0.37 eV, or 14 to 27% of the species' change to the vacuum level. A line also depends on its structure: bonds 0.02 Å shorter moved one molecule's Hf 4f by 0.22 eV.", "substrate": {"about": "Its own lines are of a hole on one atom near the clean slab's middle, which is only 5 Å under its outermost atoms, moved by their initial-state shifts to the mean of that element's atoms there.", "binding_energy_eV": {"Zr 3d5/2": {"r²SCAN": 186.1, "HSE06": 186.12, "PBEsol": 185.78}, "O 1s": {"r²SCAN": 534.66, "HSE06": 534.63, "PBEsol": 534.83}}, "standard_deviation_of_those_atoms'_levels_in_r²SCAN_eV": {"Zr": 0.05, "O": 0.22}, "electronic_permittivity_in_the_slab's_middle_in_r²SCAN": 4.9, "change_of_the_vacuum_level_from_the_clean_face's_in_r²SCAN_eV": 0.01}, "lines": [{"line": "Zr 3d5/2", "atom": "Zr1", "which_is": "Zr in C7H10NZr, bonded to N and 6 C, and to 2 O of the surface", "atoms_like_it_with_itself": 1, "bond_lengths_ang": {"N": [2.2], "C": [2.22, 2.54, 2.54, 2.56, 2.57, 2.58], "surface O": [1.98, 2.12]}, "height_over_the_clean_face's_outermost_heavy_atom_ang": 1.2, "binding_energy_eV": {"r²SCAN": 184.91, "HSE06": 184.76, "PBEsol": 184.72}, "shifts": [{"from": "the substrate's own line", "eV": {"r²SCAN": -1.2, "HSE06": -1.36, "PBEsol": -1.07}, "initial-state_part_in_r²SCAN_eV": -1.1, "final-state_part_in_r²SCAN_eV": -0.1}, {"from": "free ZrCp(NMe2)3's Zr bonded to 3 N and 5 C", "eV": {"r²SCAN": -0.55, "HSE06": -0.63, "PBEsol": -0.47}, "initial-state_part_in_r²SCAN_eV": 0.27, "final-state_part_in_r²SCAN_eV": -0.82}], "in_r²SCAN": {"bader_charge_without_and_with_the_hole_e": [2.25, 2.16], "species'_gain_of_bader_electrons_with_the_hole": 0.41, "correction_for_the_hole's_images_already_included_eV": 2.66}}, {"line": "N 1s", "atom": "N2", "which_is": "N in C7H10NZr, bonded to 2 C and Zr, and to Zr of the surface", "atoms_like_it_with_itself": 1, "bond_lengths_ang": {"C": [1.46, 1.46], "Zr": [2.2], "surface Zr": [2.29]}, "height_over_the_clean_face's_outermost_heavy_atom_ang": 1.1, "binding_energy_eV": {"r²SCAN": 402.23, "HSE06": 402.3, "PBEsol": 402.46}, "shifts": [{"from": "free ZrCp(NMe2)3's N bonded to 2 C and Zr (the mean of 3 such atoms, at 402.79 eV in r²SCAN, which lie from 402.59 to 402.92)", "eV": {"r²SCAN": -0.56, "HSE06": -0.51, "PBEsol": -0.53}, "initial-state_part_in_r²SCAN_eV": 0.57, "final-state_part_in_r²SCAN_eV": -1.13}], "in_r²SCAN": {"bader_charge_without_and_with_the_hole_e": [-1.34, -1.23], "species'_gain_of_bader_electrons_with_the_hole": 0.27, "correction_for_the_hole's_images_already_included_eV": 2.64}}, {"line": "C 1s", "atom": "C3", "which_is": "C in C7H10NZr, bonded to 2 H, N and Zr", "atoms_like_it_with_itself": 1, "bond_lengths_ang": {"H": [1.09, 1.09], "N": [1.46], "Zr": [2.22]}, "height_over_the_clean_face's_outermost_heavy_atom_ang": 1.7, "binding_energy_eV": {"r²SCAN": 288.02, "HSE06": 288.06, "PBEsol": 288.15}, "shifts": [{"from": "free ZrCp(NMe2)3's C bonded to 3 H and N", "eV": {"r²SCAN": -2.79, "HSE06": -2.75, "PBEsol": -2.65}, "initial-state_part_in_r²SCAN_eV": -0.87, "final-state_part_in_r²SCAN_eV": -1.92}], "in_r²SCAN": {"bader_charge_without_and_with_the_hole_e": [-0.03, -0.85], "species'_gain_of_bader_electrons_with_the_hole": 0.22, "correction_for_the_hole's_images_already_included_eV": 2.69}}, {"line": "C 1s", "atom": "C4", "which_is": "C in C7H10NZr, bonded to H, 2 C and Zr", "atoms_like_it_with_itself": 5, "bond_lengths_ang": {"H": [1.08], "C": [1.41, 1.42], "Zr": [2.54]}, "height_over_the_clean_face's_outermost_heavy_atom_ang": 3.2, "binding_energy_eV": {"r²SCAN": 289.27, "HSE06": 289.38, "PBEsol": 289.33}, "shifts": [{"from": "free ZrCp(NMe2)3's C bonded to H, 2 C and Zr", "eV": {"r²SCAN": -0.56, "HSE06": -0.56, "PBEsol": -0.57}, "initial-state_part_in_r²SCAN_eV": 0.27, "final-state_part_in_r²SCAN_eV": -0.83}], "in_r²SCAN": {"bader_charge_without_and_with_the_hole_e": [-0.13, -1.28], "species'_gain_of_bader_electrons_with_the_hole": 0.18, "range_of_the_like_atoms'_initial-state_shifts_from_this_one_eV": [-0.03, 0.08], "correction_for_the_hole's_images_already_included_eV": 2.87}}, {"line": "C 1s", "atom": "C5", "which_is": "C in C7H10NZr, bonded to 3 H and N", "atoms_like_it_with_itself": 1, "bond_lengths_ang": {"H": [1.09, 1.1, 1.1], "N": [1.46]}, "height_over_the_clean_face's_outermost_heavy_atom_ang": 1.9, "binding_energy_eV": {"r²SCAN": 290.06, "HSE06": 290.1, "PBEsol": 290.04}, "shifts": [{"from": "free ZrCp(NMe2)3's C bonded to 3 H and N", "eV": {"r²SCAN": -0.75, "HSE06": -0.71, "PBEsol": -0.76}, "initial-state_part_in_r²SCAN_eV": 0.31, "final-state_part_in_r²SCAN_eV": -1.06}], "in_r²SCAN": {"bader_charge_without_and_with_the_hole_e": [0.4, -0.75], "species'_gain_of_bader_electrons_with_the_hole": 0.18, "correction_for_the_hole's_images_already_included_eV": 2.74}}, {"line": "Zr 3d5/2", "atom": "Zr6", "which_is": "surface Zr bonded to 6 O, and to N of the species", "atoms_like_it_with_itself": 1, "bond_lengths_ang": {"O": [2.1, 2.11, 2.17, 2.21, 2.25, 2.3], "species N": [2.29]}, "height_over_the_clean_face's_outermost_heavy_atom_ang": -1.2, "doubt": "Its energy was slow to settle, probably as electrons drifted into a level that the hole pulls down. So every functional's value may include some or all of that transfer, and a measured line may be split, or lie higher. ", "binding_energy_eV": {"r²SCAN": 186.13, "HSE06": 186.19, "PBEsol": 185.79}, "shifts": [{"from": "the substrate's own line", "eV": {"r²SCAN": 0.02, "HSE06": 0.06, "PBEsol": 0.01}, "initial-state_part_in_r²SCAN_eV": 0.1, "final-state_part_in_r²SCAN_eV": -0.08}], "in_r²SCAN": {"bader_charge_without_and_with_the_hole_e": [2.65, 2.64], "correction_for_the_hole's_images_already_included_eV": 2.43}}, {"line": "O 1s", "atom": "O7", "which_is": "surface O bonded to 3 Zr, and to Zr of the species", "atoms_like_it_with_itself": 1, "bond_lengths_ang": {"Zr": [2.18, 2.3, 2.44], "species Zr": [2.12]}, "height_over_the_clean_face's_outermost_heavy_atom_ang": -0.9, "binding_energy_eV": {"r²SCAN": 534.69, "HSE06": 534.7, "PBEsol": 534.86}, "shifts": [{"from": "the substrate's own line", "eV": {"r²SCAN": 0.03, "HSE06": 0.06, "PBEsol": 0.03}, "initial-state_part_in_r²SCAN_eV": 0.11, "final-state_part_in_r²SCAN_eV": -0.08}], "in_r²SCAN": {"bader_charge_without_and_with_the_hole_e": [-1.36, -0.85], "correction_for_the_hole's_images_already_included_eV": 2.45}}, {"line": "O 1s", "atom": "O8", "which_is": "surface O bonded to Zr, and to Zr of the species", "atoms_like_it_with_itself": 1, "bond_lengths_ang": {"Zr": [2.0], "species Zr": [1.98]}, "hydrogen_bonds": ["accepted from O, 1.95 Å from the H"], "height_over_the_clean_face's_outermost_heavy_atom_ang": 0.3, "binding_energy_eV": {"r²SCAN": 533.97, "HSE06": 533.9, "PBEsol": 534.18}, "shifts": [{"from": "the substrate's own line", "eV": {"r²SCAN": -0.69, "HSE06": -0.73, "PBEsol": -0.65}, "initial-state_part_in_r²SCAN_eV": -0.62, "final-state_part_in_r²SCAN_eV": -0.07}], "in_r²SCAN": {"bader_charge_without_and_with_the_hole_e": [-1.25, -0.77], "correction_for_the_hole's_images_already_included_eV": 2.52}}], "agreement_of_the_functionals": {"shifts_whose_sign_they_agree_on": 7, "shifts_whose_sign_they_disagree_on": 0, "other_shifts_within_0.1_eV_of_zero_in_one_or_more": 2, "their_mean_span": "0.10 eV, or 12% of the shifts' mean size"}, "clean_face's_top_atoms'_binding_energies_in_r²SCAN_eV": ["O bonded to H and 2 Zr, 0.0 Å deep: 535.68", "O bonded to H and 2 Zr, 0.3 Å deep: 536.22", "Zr bonded to 7 O, 1.2 Å deep: 186.55", "O bonded to 3 Zr, 1.2 Å deep: 534.07", "Zr bonded to 6 O, 1.7 Å deep: 185.88", "O bonded to 4 Zr, 2.6 Å deep: 534.58", "Zr bonded to 7 O, 2.0 Å deep: 186.24", "O bonded to 3 Zr, 1.8 Å deep: 534.34", "O bonded to 3 Zr, 2.8 Å deep: 534.17"], "structure": {"about": "In Å, with z along the outward normal. The atoms with lines are numbered, and the rest of the species and the slab's nearest atoms follow.", "cell_ang": [[11.97, 0.0, 0.0], [-4.981, 11.115, 0.0], [0.0, 0.0, 25.0]], "atoms": ["Zr1 0.00 0.00 0.00", "N2 1.05 1.94 -0.10", "C3 -0.28 2.14 0.49", "C4 -0.26 -1.44 2.08", "C5 2.09 2.48 0.77", "Zr6 1.48 1.99 -2.35", "O7 0.59 -0.10 -2.03", "O8 -1.76 -0.18 -0.87", "C 0.81 -0.56 2.37", "C 1.89 -0.90 1.51", "C 1.47 -1.97 0.69", "C 0.14 -2.31 1.05", "H -1.24 -1.42 2.54", "H 0.81 0.22 3.11", "H 2.86 -0.42 1.49", "H 2.09 -2.49 -0.04", "H -0.46 -3.08 0.58", "H -0.99 2.67 -0.15", "H -0.24 2.59 1.48", "H 3.07 2.04 0.58", "H 2.17 3.57 0.65", "H 1.86 2.27 1.82", "H 3.82 1.39 -0.92", "H -2.68 -1.88 -1.08", "Zr -1.68 0.33 -2.81", "O 2.89 3.55 -2.38", "O 2.48 1.11 -3.99", "O 0.36 3.83 -2.10", "Zr 0.98 -2.10 -2.81", "O -0.34 1.90 -3.60", "O 3.24 0.89 -1.50", "O 2.19 -3.85 -2.35", "O -1.12 -1.58 -3.52", "O -3.65 -0.25 -2.83", "O -0.30 -3.59 -2.09", "H 4.53 -1.44 -0.81", "H -1.71 -5.17 -0.76", "H -2.08 5.18 -0.80", "O -2.59 4.66 -1.42", "O 2.95 -1.49 -2.96", "O -3.19 -2.62 -1.47", "O 4.98 -2.21 -1.18", "O -2.72 2.18 -2.71", "Zr -1.46 3.79 -3.12", "Zr 1.63 5.33 -2.81", "O -1.25 -5.92 -1.15"]}, "run_times": ["the ground state of a slab in VASP, in PBEsol and then r²SCAN and then HSE06, with its answer to a field (144 atoms): 3,443 s on 16 vCPUs (AMD EPYC).", "a core hole of a slab in VASP, in PBEsol and then r²SCAN and then HSE06, 8 runs (144 atoms): 1,503 to 4,077 s each on 16 vCPUs (AMD EPYC, Intel Xeon)."]}